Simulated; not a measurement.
{"material": "amorphous B₀.₉Ga₀.₁O₁.₅ on 4H-SiC", "family": "amorphous insulators on GaN and silicon carbide", "design": {"channel": "4H-SiC", "host": "B", "guest": "Ga", "share": 0.1, "nitrogen": 0}, "what": "one periodic stack of amorphous B₀.₉Ga₀.₁O₁.₅ and 4H-SiC(0001), with two interfaces", "formula": "Ga5B45C120H24O87Si120", "method": "Quenched from the melt with the learned potential PET-MAD, and partly relaxed in r²SCAN with the channel's inner planes held. The barriers use this stack's line-up, HSE06 edges for the channel, and dielectric-dependent PBE0 edges for the vibrating glass. The channel is two mirrored halves, whose backs are capped with hydrogen and face each other across a gap.", "check_against_measurements": {"summary": "Barriers for holes were compared with 18 photoemission values from three groups, mostly of simple oxides on GaN. A change of insulator within one group's values was 0.63 eV off, against 1.03 eV for predicting no change, but among the metal oxides alone it was hardly better than predicting no change. Barriers for electrons failed the same check (1.6 eV off, no better than no change), and oxynitrides, the interface's own dipole and the other properties are unchecked.", "properties": {"barrier for holes": {"bar": "missed, with an error in a change of 0.63 eV, where 0.5 was allowed and predicting no change gives 1.03", "least_change_taken_as_resolved": "0.65 eV"}}, "failed": {"barrier for electrons": "an error in a change of 1.63 eV, against a bar of 0.50 and 1.60 for predicting no change"}}, "known_limit": "Against 12 measured cases on GaN and SiC, ten of this method's conduction edges were within about 0.8 eV, as often high as low. MgO's was about 3 eV too low, and that of an oxide of Al and Ti 1.5 eV too high. So a change in the barrier for electrons between insulators was no better than predicting none.", "caveats": ["By our own rule, a cell is partly crystallised if its cations' strongest Bragg peak is over half a perfect crystal's. Glassy ones have 0.15 to 0.4 of it, and some lie between.", "The hybrid's gaps of these glasses can miss those of real films by about 2 eV either way. Silica's is 9.9 eV against a measured 8.9 (Afanas'ev and Stesmans, 2000), and MgO's barriers on GaN are 2.3 eV for holes and 0.1 for electrons, against a measured 1.2 and 2.8 (Supardan and colleagues, 2019)."], "quench_ps": 13.8, "partly_crystallised": false, "strongest_bragg_peak_of_the_cations": 0.148, "barriers_ev": {"electrons": 2.521, "holes": 3.8}, "r2scan_gap_at_one_k_point_ev": 3.01, "largest_force_left_ev_angstrom": 0.11, "structure_from_learned_potential": {"lattice_angstrom": [[9.228, 5.328, 0.0], [-9.228, 5.328, 0.0], [0.0, 0.0, 47.475]], "sites_fractional": [["Si", 0.9959, 0.5037, 0.5767], ["Si", 0.1682, 0.8394, 0.575], ["Si", 0.9993, 0.0032, 0.5774], ["Si", 0.1691, 0.3441, 0.5782], ["Si", 0.3296, 0.6651, 0.577], ["Si", 0.3341, 0.173, 0.5782], ["Si", 0.5045, 0.5076, 0.5769], ["Si", 0.6643, 0.828, 0.5783], ["Si", 0.4958, 0.0002, 0.5777], ["Si", 0.6659, 0.3357, 0.5766], ["Si", 0.839, 0.6675, 0.5771], ["Si", 0.8308, 0.1668, 0.5778], ["C", 0.1656, 0.6688, 0.5635], ["C", 0.3346, 0.007, 0.5635], ["C", 0.1664, 0.173, 0.5654], ["C", 0.3355, 0.5033, 0.5635], ["C", 0.4983, 0.833, 0.5652], ["C", 0.4996, 0.3374, 0.5644], ["C", 0.6723, 0.6688, 0.5637], ["C", 0.8297, 0.999, 0.565], ["C", 0.6644, 0.1666, 0.5645], ["C", 0.8316, 0.5004, 0.5628], ["C", 0.0001, 0.8373, 0.5634], ["C", 0.9986, 0.336, 0.565], ["Si", 0.1665, 0.6667, 0.524], ["Si", 0.3339, 0.0018, 0.524], ["Si", 0.1668, 0.1681, 0.5248], ["Si", 0.3336, 0.5003, 0.5241], ["Si", 0.4997, 0.8332, 0.5247], ["Si", 0.4997, 0.334, 0.5244], ["Si", 0.668, 0.6671, 0.5242], ["Si", 0.8323, 0.9994, 0.5247], ["Si", 0.6662, 0.1664, 0.5245], ["Si", 0.8328, 0.5, 0.5237], ["Si", 0.9995, 0.834, 0.524], ["Si", 0.9997, 0.3337, 0.5246], ["C", 0.1667, 0.5, 0.5111], ["C", 0.3333, 0.8333, 0.5111], ["C", 0.1667, 1.0, 0.5111], ["C", 0.3333, 0.3333, 0.5111], ["C", 0.5, 0.6667, 0.5111], ["C", 0.5, 0.1667, 0.5111], ["C", 0.6667, 0.5, 0.5111], ["C", 0.8333, 0.8333, 0.5111], ["C", 0.6667, 1.0, 0.5111], ["C", 0.8333, 0.3333, 0.5111], ["C", 0.0, 0.6667, 0.5111], ["C", 0.0, 0.1667, 0.5111], ["Si", 0.1667, 0.5, 0.4712], ["Si", 0.3333, 0.8333, 0.4712], ["Si", 0.1667, 1.0, 0.4712], ["Si", 0.3333, 0.3333, 0.4712], ["Si", 0.5, 0.6667, 0.4712], ["Si", 0.5, 0.1667, 0.4712], ["Si", 0.6667, 0.5, 0.4712], ["Si", 0.8333, 0.8333, 0.4712], ["Si", 0.6667, 1.0, 0.4712], ["Si", 0.8333, 0.3333, 0.4712], ["Si", 0.0, 0.6667, 0.4712], ["Si", 0.0, 0.1667, 0.4712], ["C", 0.1667, 0.6667, 0.4579], ["C", 0.3333, 0.0, 0.4579], ["C", 0.1667, 0.1667, 0.4579], ["C", 0.3333, 0.5, 0.4579], ["C", 0.5, 0.8333, 0.4579], ["C", 0.5, 0.3333, 0.4579], ["C", 0.6667, 0.6667, 0.4579], ["C", 0.8333, 0.0, 0.4579], ["C", 0.6667, 0.1667, 0.4579], ["C", 0.8333, 0.5, 0.4579], ["C", 0.0, 0.8333, 0.4579], ["C", 0.0, 0.3333, 0.4579], ["Si", 0.1667, 0.6667, 0.4181], ["Si", 0.3333, 0.0, 0.4181], ["Si", 0.1667, 0.1667, 0.4181], ["Si", 0.3333, 0.5, 0.4181], ["Si", 0.5, 0.8333, 0.4181], ["Si", 0.5, 0.3333, 0.4181], ["Si", 0.6667, 0.6667, 0.4181], ["Si", 0.8333, 0.0, 0.4181], ["Si", 0.6667, 0.1667, 0.4181], ["Si", 0.8333, 0.5, 0.4181], ["Si", 0.0, 0.8333, 0.4181], ["Si", 0.0, 0.3333, 0.4181], ["C", 1.0, 0.5, 0.405], ["C", 0.1667, 0.8333, 0.405], ["C", 0.0, 0.0, 0.405], ["C", 0.1667, 0.3333, 0.405], ["C", 0.3333, 0.6667, 0.405], ["C", 0.3333, 0.1667, 0.405], ["C", 0.5, 0.5, 0.405], ["C", 0.6667, 0.8333, 0.405], ["C", 0.5, 1.0, 0.405], ["C", 0.6667, 0.3333, 0.405], ["C", 0.8333, 0.6667, 0.405], ["C", 0.8333, 0.1667, 0.405], ["Si", 1.0, 0.5, 0.3651], ["Si", 0.1667, 0.8333, 0.3651], ["Si", 0.0, 0.0, 0.3651], ["Si", 0.1667, 0.3333, 0.3651], ["Si", 0.3333, 0.6667, 0.3651], ["Si", 0.3333, 0.1667, 0.3651], ["Si", 0.5, 0.5, 0.3651], ["Si", 0.6667, 0.8333, 0.3651], ["Si", 0.5, 1.0, 0.3651], ["Si", 0.6667, 0.3333, 0.3651], ["Si", 0.8333, 0.6667, 0.3651], ["Si", 0.8333, 0.1667, 0.3651], ["C", 0.1667, 0.6667, 0.3518], ["C", 0.3333, 0.0, 0.3518], ["C", 0.1667, 0.1667, 0.3518], ["C", 0.3333, 0.5, 0.3518], ["C", 0.5, 0.8333, 0.3518], ["C", 0.5, 0.3333, 0.3518], ["C", 0.6667, 0.6667, 0.3518], ["C", 0.8333, 0.0, 0.3518], ["C", 0.6667, 0.1667, 0.3518], ["C", 0.8333, 0.5, 0.3518], ["C", 0.0, 0.8333, 0.3518], ["C", 0.0, 0.3333, 0.3518], ["H", 0.1667, 0.6667, 0.3293], ["H", 0.3333, 0.0, 0.3293], ["H", 0.1667, 0.1667, 0.3293], ["H", 0.3333, 0.5, 0.3293], ["H", 0.5, 0.8333, 0.3293], ["H", 0.5, 0.3333, 0.3293], ["H", 0.6667, 0.6667, 0.3293], ["H", 0.8333, 0.0, 0.3293], ["H", 0.6667, 0.1667, 0.3293], ["H", 0.8333, 0.5, 0.3293], ["H", 0.0, 0.8333, 0.3293], ["H", 0.0, 0.3333, 0.3293], ["Si", 0.0039, 0.5012, 0.0005], ["Si", 0.1661, 0.8377, 0.9999], ["Si", 0.9993, 0.0014, 0.0004], ["Si", 0.1609, 0.3354, 0.9999], ["Si", 0.3352, 0.6759, 0.9999], ["Si", 0.3384, 0.1717, 0.0004], ["Si", 0.5039, 0.5082, 0.0002], ["Si", 0.665, 0.8293, 0.0008], ["Si", 0.4972, 0.9964, 0.0007], ["Si", 0.6608, 0.3326, 0.9994], ["Si", 0.8363, 0.6714, 0.9991], ["Si", 0.8298, 0.1658, 0.0003], ["C", 0.167, 0.6705, 0.0133], ["C", 0.3336, 0.0028, 0.0135], ["C", 0.1677, 0.1704, 0.0119], ["C", 0.3313, 0.5032, 0.0114], ["C", 0.5019, 0.8342, 0.0144], ["C", 0.5003, 0.3396, 0.0137], ["C", 0.6696, 0.6678, 0.0142], ["C", 0.8316, 0.9994, 0.013], ["C", 0.6636, 0.167, 0.0126], ["C", 0.8333, 0.5002, 0.0112], ["C", 0.0002, 0.8366, 0.0137], ["C", 0.997, 0.3327, 0.0142], ["Si", 0.1669, 0.6675, 0.053], ["Si", 0.3333, 0.0004, 0.0531], ["Si", 0.1669, 0.1674, 0.0527], ["Si", 0.3328, 0.5006, 0.0525], ["Si", 0.5003, 0.8334, 0.0535], ["Si", 0.5004, 0.3347, 0.0532], ["Si", 0.6675, 0.6668, 0.0534], ["Si", 0.8328, 0.9995, 0.053], ["Si", 0.666, 0.1668, 0.0528], ["Si", 0.8331, 0.5, 0.0523], ["Si", 0.9998, 0.8338, 0.0531], ["Si", 0.9995, 0.3332, 0.0534], ["C", 0.1667, 0.5, 0.0662], ["C", 0.3333, 0.8333, 0.0662], ["C", 0.1667, 1.0, 0.0662], ["C", 0.3333, 0.3333, 0.0662], ["C", 0.5, 0.6667, 0.0662], ["C", 0.5, 0.1667, 0.0662], ["C", 0.6667, 0.5, 0.0662], ["C", 0.8333, 0.8333, 0.0662], ["C", 0.6667, 1.0, 0.0662], ["C", 0.8333, 0.3333, 0.0662], ["C", 0.0, 0.6667, 0.0662], ["C", 0.0, 0.1667, 0.0662], ["Si", 0.1667, 0.5, 0.1061], ["Si", 0.3333, 0.8333, 0.1061], ["Si", 0.1667, 1.0, 0.1061], ["Si", 0.3333, 0.3333, 0.1061], ["Si", 0.5, 0.6667, 0.1061], ["Si", 0.5, 0.1667, 0.1061], ["Si", 0.6667, 0.5, 0.1061], ["Si", 0.8333, 0.8333, 0.1061], ["Si", 0.6667, 1.0, 0.1061], ["Si", 0.8333, 0.3333, 0.1061], ["Si", 0.0, 0.6667, 0.1061], ["Si", 0.0, 0.1667, 0.1061], ["C", 0.1667, 0.6667, 0.1194], ["C", 0.3333, 0.0, 0.1194], ["C", 0.1667, 0.1667, 0.1194], ["C", 0.3333, 0.5, 0.1194], ["C", 0.5, 0.8333, 0.1194], ["C", 0.5, 0.3333, 0.1194], ["C", 0.6667, 0.6667, 0.1194], ["C", 0.8333, 0.0, 0.1194], ["C", 0.6667, 0.1667, 0.1194], ["C", 0.8333, 0.5, 0.1194], ["C", 0.0, 0.8333, 0.1194], ["C", 0.0, 0.3333, 0.1194], ["Si", 0.1667, 0.6667, 0.1591], ["Si", 0.3333, 0.0, 0.1591], ["Si", 0.1667, 0.1667, 0.1591], ["Si", 0.3333, 0.5, 0.1591], ["Si", 0.5, 0.8333, 0.1591], ["Si", 0.5, 0.3333, 0.1591], ["Si", 0.6667, 0.6667, 0.1591], ["Si", 0.8333, 0.0, 0.1591], ["Si", 0.6667, 0.1667, 0.1591], ["Si", 0.8333, 0.5, 0.1591], ["Si", 0.0, 0.8333, 0.1591], ["Si", 0.0, 0.3333, 0.1591], ["C", 1.0, 0.5, 0.1723], ["C", 0.1667, 0.8333, 0.1723], ["C", 0.0, 0.0, 0.1723], ["C", 0.1667, 0.3333, 0.1723], ["C", 0.3333, 0.6667, 0.1723], ["C", 0.3333, 0.1667, 0.1723], ["C", 0.5, 0.5, 0.1723], ["C", 0.6667, 0.8333, 0.1723], ["C", 0.5, 1.0, 0.1723], ["C", 0.6667, 0.3333, 0.1723], ["C", 0.8333, 0.6667, 0.1723], ["C", 0.8333, 0.1667, 0.1723], ["Si", 1.0, 0.5, 0.2121], ["Si", 0.1667, 0.8333, 0.2121], ["Si", 0.0, 0.0, 0.2121], ["Si", 0.1667, 0.3333, 0.2121], ["Si", 0.3333, 0.6667, 0.2121], ["Si", 0.3333, 0.1667, 0.2121], ["Si", 0.5, 0.5, 0.2121], ["Si", 0.6667, 0.8333, 0.2121], ["Si", 0.5, 1.0, 0.2121], ["Si", 0.6667, 0.3333, 0.2121], ["Si", 0.8333, 0.6667, 0.2121], ["Si", 0.8333, 0.1667, 0.2121], ["C", 0.1667, 0.6667, 0.2254], ["C", 0.3333, 0.0, 0.2254], ["C", 0.1667, 0.1667, 0.2254], ["C", 0.3333, 0.5, 0.2254], ["C", 0.5, 0.8333, 0.2254], ["C", 0.5, 0.3333, 0.2254], ["C", 0.6667, 0.6667, 0.2254], ["C", 0.8333, 0.0, 0.2254], ["C", 0.6667, 0.1667, 0.2254], ["C", 0.8333, 0.5, 0.2254], ["C", 0.0, 0.8333, 0.2254], ["C", 0.0, 0.3333, 0.2254], ["H", 0.1667, 0.6667, 0.248], ["H", 0.3333, 0.0, 0.248], ["H", 0.1667, 0.1667, 0.248], ["H", 0.3333, 0.5, 0.248], ["H", 0.5, 0.8333, 0.248], ["H", 0.5, 0.3333, 0.248], ["H", 0.6667, 0.6667, 0.248], ["H", 0.8333, 0.0, 0.248], ["H", 0.6667, 0.1667, 0.248], ["H", 0.8333, 0.5, 0.248], ["H", 0.0, 0.8333, 0.248], ["H", 0.0, 0.3333, 0.248], ["O", 0.1699, 0.4579, 0.7025], ["O", 0.0831, 0.1807, 0.8341], ["O", 0.4313, 0.9853, 0.7956], ["B", 0.4471, 0.8138, 0.8502], ["B", 0.3768, 0.2363, 0.6392], ["O", 0.523, 0.5378, 0.9656], ["O", 0.2532, 0.2785, 0.7723], ["O", 0.1236, 0.3998, 0.7698], ["O", 0.6144, 0.6776, 0.9236], ["O", 0.4873, 0.2879, 0.9243], ["Ga", 0.9571, 0.1369, 0.9453], ["B", 0.2338, 0.5141, 0.6263], ["O", 0.8662, 0.6626, 0.6115], ["O", 0.2463, 0.6574, 0.7656], ["B", 0.5502, 0.9464, 0.684], ["B", 0.2432, 0.1995, 0.6841], ["B", 0.1513, 0.2692, 0.8568], ["O", 0.9418, 0.7391, 0.7961], ["B", 0.2006, 0.977, 0.7049], ["O", 0.0825, 0.23, 0.8826], ["O", 0.4417, 0.8513, 0.9243], ["O", 0.9927, 0.5187, 0.76], ["O", 0.1281, 0.3323, 0.9645], ["O", 0.9129, 0.0849, 0.6499], ["B", 0.8399, 0.6549, 0.7769], ["B", 0.3894, 0.3859, 0.874], ["B", 0.5926, 0.4498, 0.7716], ["O", 0.6819, 0.3963, 0.8759], ["O", 0.3046, 0.8928, 0.6499], ["O", 0.1567, 0.2297, 0.7001], ["B", 0.8557, 0.2819, 0.6846], ["B", 0.9804, 0.6152, 0.7429], ["B", 0.3569, 0.243, 0.7777], ["O", 0.8262, 0.1668, 0.6117], ["B", 0.5775, 0.6624, 0.6269], ["B", 0.4692, 0.2329, 0.8978], ["O", 0.4706, 0.0383, 0.7472], ["B", 0.9733, 0.0928, 0.888], ["O", 0.4825, 0.7926, 0.7844], ["O", 0.7438, 0.6368, 0.8879], ["O", 0.2131, 0.5158, 0.6545], ["B", 0.4061, 0.041, 0.7722], ["O", 0.9387, 0.9875, 0.8664], ["O", 0.4788, 0.9923, 0.6115], ["B", 0.4947, 0.2624, 0.9519], ["O", 0.3645, 0.1889, 0.9662], ["O", 0.5886, 0.426, 0.7433], ["B", 0.1765, 0.8162, 0.6358], ["O", 0.9893, 0.5238, 0.611], ["O", 0.3486, 0.7053, 0.9656], ["O", 0.3126, 0.6953, 0.8446], ["O", 0.2922, 0.1136, 0.6969], ["O", 0.7989, 0.2558, 0.8837], ["O", 0.8245, 0.8222, 0.6872], ["O", 0.9539, 0.939, 0.8181], ["B", 0.0637, 0.4106, 0.9511], ["O", 0.481, 0.9693, 0.9668], ["O", 0.9436, 0.2435, 0.6987], ["O", 0.3365, 0.185, 0.6124], ["B", 0.6462, 0.3575, 0.6378], ["B", 0.9488, 0.8065, 0.8208], ["O", 0.6507, 0.8016, 0.9663], ["B", 0.4808, 0.8925, 0.8021], ["O", 0.6692, 0.3409, 0.6104], ["B", 0.1204, 0.5237, 0.7649], ["O", 0.6822, 0.4971, 0.6968], ["O", 0.3106, 0.6438, 0.6117], ["O", 0.904, 0.0475, 0.9123], ["B", 0.1956, 0.7416, 0.7084], ["O", 0.9635, 0.755, 0.8459], ["B", 0.2547, 0.4063, 0.7733], ["O", 0.0003, 0.0052, 0.9651], ["O", 0.76, 0.45, 0.6542], ["O", 0.3789, 0.5387, 0.7769], ["O", 0.0279, 0.4963, 0.9662], ["O", 0.5576, 0.6494, 0.6543], ["O", 0.8461, 0.6895, 0.965], ["O", 0.4906, 0.3418, 0.7881], ["B", 0.99, 0.037, 0.8386], ["O", 0.5298, 0.9019, 0.8291], ["O", 0.0449, 0.8809, 0.9111], ["Ga", 0.9416, 0.8038, 0.8808], ["B", 0.8501, 0.1587, 0.6396], ["B", 0.2223, 0.6171, 0.8667], ["B", 0.963, 0.8912, 0.683], ["B", 0.6784, 0.2636, 0.8823], ["O", 0.5493, 0.9518, 0.655], ["O", 0.1721, 0.8506, 0.6085], ["O", 0.0579, 0.8999, 0.7042], ["O", 0.0981, 0.4929, 0.8629], ["O", 0.3845, 0.2581, 0.8795], ["O", 0.2639, 0.6998, 0.6902], ["B", 0.6134, 0.5129, 0.7201], ["B", 0.7827, 0.5248, 0.8862], ["O", 0.563, 0.6046, 0.7182], ["O", 0.4974, 0.8466, 0.8772], ["O", 0.0292, 0.3698, 0.9245], ["O", 0.2768, 0.2414, 0.6569], ["O", 0.5172, 0.0418, 0.6981], ["B", 0.7495, 0.4377, 0.6834], ["B", 0.4425, 0.9455, 0.6387], ["O", 0.8104, 0.2324, 0.6579], ["O", 0.8137, 0.3706, 0.6971], ["O", 0.0317, 0.9548, 0.6577], ["O", 0.7006, 0.5683, 0.7851], ["B", 0.2167, 0.558, 0.6817], ["B", 0.4192, 0.8398, 0.9522], ["B", 0.9794, 0.0148, 0.6391], ["O", 0.2722, 0.8993, 0.7155], ["O", 0.5116, 0.2823, 0.6499], ["B", 0.6077, 0.6054, 0.8999], ["O", 0.0639, 0.6604, 0.7189], ["O", 0.9149, 0.5642, 0.8956], ["O", 0.8844, 0.6581, 0.7493], ["B", 0.3995, 0.7882, 0.8988], ["O", 0.6274, 0.3176, 0.9652], ["O", 0.6507, 0.7958, 0.6124], ["B", 0.3718, 0.6638, 0.7754], ["B", 0.9588, 0.6225, 0.6241], ["Ga", 0.0074, 0.8361, 0.9471], ["O", 0.4845, 0.5164, 0.8862], ["Ga", 0.6307, 0.7303, 0.6886], ["B", 0.4329, 0.0006, 0.7206], ["O", 0.1605, 0.844, 0.9661], ["O", 0.516, 0.5318, 0.6111], ["O", 0.0019, 0.0076, 0.6112], ["O", 0.0517, 0.7007, 0.6463], ["O", 0.3208, 0.1023, 0.773], ["B", 0.0891, 0.3091, 0.6998], ["Ga", 0.97, 0.4219, 0.8916], ["O", 0.831, 0.1622, 0.9662], ["O", 0.1775, 0.3818, 0.6125], ["B", 0.5979, 0.6709, 0.9522], ["O", 0.2633, 0.6731, 0.894], ["O", 0.5393, 0.1595, 0.8895], ["O", 0.5833, 0.8645, 0.6993], ["O", 0.2891, 0.3827, 0.8555]]}, "structure_after_r2scan": {"lattice_angstrom": [[9.228, 5.328, 0.0], [-9.228, 5.328, 0.0], [0.0, 0.0, 47.475]], "sites_fractional": [["Si", 0.9954, 0.4993, 0.5762], ["Si", 0.1685, 0.8364, 0.5753], ["Si", 0.9992, 0.9997, 0.5773], ["Si", 0.1687, 0.3393, 0.5774], ["Si", 0.3287, 0.661, 0.5769], ["Si", 0.3345, 0.1697, 0.578], ["Si", 0.5041, 0.5043, 0.5766], ["Si", 0.6645, 0.8251, 0.5781], ["Si", 0.4959, 0.9968, 0.5778], ["Si", 0.6656, 0.3325, 0.5764], ["Si", 0.8392, 0.6641, 0.577], ["Si", 0.8313, 0.1634, 0.5778], ["C", 0.1654, 0.666, 0.5636], ["C", 0.3348, 0.0037, 0.5637], ["C", 0.1665, 0.1691, 0.5653], ["C", 0.3353, 0.5003, 0.5633], ["C", 0.4981, 0.83, 0.5654], ["C", 0.4996, 0.3347, 0.5643], ["C", 0.6724, 0.6661, 0.5636], ["C", 0.8301, 0.9963, 0.5649], ["C", 0.6645, 0.1637, 0.5648], ["C", 0.831, 0.4971, 0.5627], ["C", 0.0006, 0.8345, 0.5636], ["C", 0.9983, 0.3324, 0.5647], ["Si", 0.1665, 0.6664, 0.524], ["Si", 0.334, 0.0013, 0.5242], ["Si", 0.1668, 0.1674, 0.5248], ["Si", 0.3337, 0.4999, 0.524], ["Si", 0.4996, 0.8325, 0.5248], ["Si", 0.4997, 0.3336, 0.5244], ["Si", 0.6683, 0.6666, 0.5242], ["Si", 0.8322, 0.9987, 0.5247], ["Si", 0.6661, 0.1658, 0.5246], ["Si", 0.8327, 0.4995, 0.5237], ["Si", 0.9995, 0.8334, 0.5241], ["Si", 0.9995, 0.333, 0.5245], ["C", 0.1667, 0.5, 0.5111], ["C", 0.3333, 0.8333, 0.5111], ["C", 0.1667, 1.0, 0.5111], ["C", 0.3333, 0.3333, 0.5111], ["C", 0.5, 0.6667, 0.5111], ["C", 0.5, 0.1667, 0.5111], ["C", 0.6667, 0.5, 0.5111], ["C", 0.8333, 0.8333, 0.5111], ["C", 0.6667, 1.0, 0.5111], ["C", 0.8333, 0.3333, 0.5111], ["C", 0.0, 0.6667, 0.5111], ["C", 0.0, 0.1667, 0.5111], ["Si", 0.1667, 0.5, 0.4712], ["Si", 0.3333, 0.8333, 0.4712], ["Si", 0.1667, 1.0, 0.4712], ["Si", 0.3333, 0.3333, 0.4712], ["Si", 0.5, 0.6667, 0.4712], ["Si", 0.5, 0.1667, 0.4712], ["Si", 0.6667, 0.5, 0.4712], ["Si", 0.8333, 0.8333, 0.4712], ["Si", 0.6667, 1.0, 0.4712], ["Si", 0.8333, 0.3333, 0.4712], ["Si", 0.0, 0.6667, 0.4712], ["Si", 0.0, 0.1667, 0.4712], ["C", 0.1667, 0.6667, 0.4579], ["C", 0.3333, 0.0, 0.4579], ["C", 0.1667, 0.1667, 0.4579], ["C", 0.3333, 0.5, 0.4579], ["C", 0.5, 0.8333, 0.4579], ["C", 0.5, 0.3333, 0.4579], ["C", 0.6667, 0.6667, 0.4579], ["C", 0.8333, 0.0, 0.4579], ["C", 0.6667, 0.1667, 0.4579], ["C", 0.8333, 0.5, 0.4579], ["C", 0.0, 0.8333, 0.4579], ["C", 0.0, 0.3333, 0.4579], ["Si", 0.1667, 0.6667, 0.4181], ["Si", 0.3333, 0.0, 0.4181], ["Si", 0.1667, 0.1667, 0.4181], ["Si", 0.3333, 0.5, 0.4181], ["Si", 0.5, 0.8333, 0.4181], ["Si", 0.5, 0.3333, 0.4181], ["Si", 0.6667, 0.6667, 0.4181], ["Si", 0.8333, 0.0, 0.4181], ["Si", 0.6667, 0.1667, 0.4181], ["Si", 0.8333, 0.5, 0.4181], ["Si", 0.0, 0.8333, 0.4181], ["Si", 0.0, 0.3333, 0.4181], ["C", 1.0, 0.5, 0.405], ["C", 0.1667, 0.8333, 0.405], ["C", 0.0, 0.0, 0.405], ["C", 0.1667, 0.3333, 0.405], ["C", 0.3333, 0.6667, 0.405], ["C", 0.3333, 0.1667, 0.405], ["C", 0.5, 0.5, 0.405], ["C", 0.6667, 0.8333, 0.405], ["C", 0.5, 1.0, 0.405], ["C", 0.6667, 0.3333, 0.405], ["C", 0.8333, 0.6667, 0.405], ["C", 0.8333, 0.1667, 0.405], ["Si", 1.0, 0.5, 0.3651], ["Si", 0.1667, 0.8333, 0.3651], ["Si", 0.0, 0.0, 0.3651], ["Si", 0.1667, 0.3333, 0.3651], ["Si", 0.3333, 0.6667, 0.3651], ["Si", 0.3333, 0.1667, 0.3651], ["Si", 0.5, 0.5, 0.3651], ["Si", 0.6667, 0.8333, 0.3651], ["Si", 0.5, 1.0, 0.3651], ["Si", 0.6667, 0.3333, 0.3651], ["Si", 0.8333, 0.6667, 0.3651], ["Si", 0.8333, 0.1667, 0.3651], ["C", 0.1667, 0.6667, 0.3518], ["C", 0.3333, 0.0, 0.3518], ["C", 0.1667, 0.1667, 0.3518], ["C", 0.3333, 0.5, 0.3518], ["C", 0.5, 0.8333, 0.3518], ["C", 0.5, 0.3333, 0.3518], ["C", 0.6667, 0.6667, 0.3518], ["C", 0.8333, 0.0, 0.3518], ["C", 0.6667, 0.1667, 0.3518], ["C", 0.8333, 0.5, 0.3518], ["C", 0.0, 0.8333, 0.3518], ["C", 0.0, 0.3333, 0.3518], ["H", 0.1667, 0.6667, 0.3293], ["H", 0.3333, 0.0, 0.3293], ["H", 0.1667, 0.1667, 0.3293], ["H", 0.3333, 0.5, 0.3293], ["H", 0.5, 0.8333, 0.3293], ["H", 0.5, 0.3333, 0.3293], ["H", 0.6667, 0.6667, 0.3293], ["H", 0.8333, 0.0, 0.3293], ["H", 0.6667, 0.1667, 0.3293], ["H", 0.8333, 0.5, 0.3293], ["H", 0.0, 0.8333, 0.3293], ["H", 0.0, 0.3333, 0.3293], ["Si", 0.0035, 0.4975, 0.9998], ["Si", 0.1659, 0.8353, 0.9999], ["Si", 0.9992, 0.0006, 0.9997], ["Si", 0.1637, 0.3345, 0.0008], ["Si", 0.3348, 0.6727, 0.0003], ["Si", 0.3379, 0.1687, 0.0006], ["Si", 0.5033, 0.5046, 0.0008], ["Si", 0.664, 0.8259, 0.0005], ["Si", 0.4969, 0.9941, 0.0007], ["Si", 0.661, 0.3301, 0.9996], ["Si", 0.8358, 0.6688, 0.9991], ["Si", 0.8297, 0.1625, 0.0002], ["C", 0.166, 0.6673, 0.013], ["C", 0.3336, 0.0002, 0.0135], ["C", 0.1678, 0.1679, 0.012], ["C", 0.3329, 0.5022, 0.0122], ["C", 0.502, 0.8324, 0.0143], ["C", 0.5002, 0.3367, 0.0139], ["C", 0.6696, 0.6656, 0.0143], ["C", 0.8311, 0.9964, 0.0128], ["C", 0.6638, 0.1646, 0.0125], ["C", 0.8337, 0.4981, 0.0109], ["C", 0.0, 0.8353, 0.0134], ["C", 0.9969, 0.3302, 0.0142], ["Si", 0.1665, 0.6668, 0.0528], ["Si", 0.3332, 0.9999, 0.0531], ["Si", 0.1668, 0.1666, 0.0527], ["Si", 0.3332, 0.5006, 0.0528], ["Si", 0.5005, 0.8331, 0.0534], ["Si", 0.5003, 0.3343, 0.0533], ["Si", 0.6676, 0.6666, 0.0533], ["Si", 0.8326, 0.9987, 0.0528], ["Si", 0.666, 0.1662, 0.0527], ["Si", 0.8333, 0.4995, 0.0522], ["Si", 0.9997, 0.8338, 0.0529], ["Si", 0.9991, 0.3327, 0.0533], ["C", 0.1667, 0.5, 0.0662], ["C", 0.3333, 0.8333, 0.0662], ["C", 0.1667, 1.0, 0.0662], ["C", 0.3333, 0.3333, 0.0662], ["C", 0.5, 0.6667, 0.0662], ["C", 0.5, 0.1667, 0.0662], ["C", 0.6667, 0.5, 0.0662], ["C", 0.8333, 0.8333, 0.0662], ["C", 0.6667, 1.0, 0.0662], ["C", 0.8333, 0.3333, 0.0662], ["C", 0.0, 0.6667, 0.0662], ["C", 0.0, 0.1667, 0.0662], ["Si", 0.1667, 0.5, 0.1061], ["Si", 0.3333, 0.8333, 0.1061], ["Si", 0.1667, 1.0, 0.1061], ["Si", 0.3333, 0.3333, 0.1061], ["Si", 0.5, 0.6667, 0.1061], ["Si", 0.5, 0.1667, 0.1061], ["Si", 0.6667, 0.5, 0.1061], ["Si", 0.8333, 0.8333, 0.1061], ["Si", 0.6667, 1.0, 0.1061], ["Si", 0.8333, 0.3333, 0.1061], ["Si", 0.0, 0.6667, 0.1061], ["Si", 0.0, 0.1667, 0.1061], ["C", 0.1667, 0.6667, 0.1194], ["C", 0.3333, 0.0, 0.1194], ["C", 0.1667, 0.1667, 0.1194], ["C", 0.3333, 0.5, 0.1194], ["C", 0.5, 0.8333, 0.1194], ["C", 0.5, 0.3333, 0.1194], ["C", 0.6667, 0.6667, 0.1194], ["C", 0.8333, 0.0, 0.1194], ["C", 0.6667, 0.1667, 0.1194], ["C", 0.8333, 0.5, 0.1194], ["C", 0.0, 0.8333, 0.1194], ["C", 0.0, 0.3333, 0.1194], ["Si", 0.1667, 0.6667, 0.1591], ["Si", 0.3333, 0.0, 0.1591], ["Si", 0.1667, 0.1667, 0.1591], ["Si", 0.3333, 0.5, 0.1591], ["Si", 0.5, 0.8333, 0.1591], ["Si", 0.5, 0.3333, 0.1591], ["Si", 0.6667, 0.6667, 0.1591], ["Si", 0.8333, 0.0, 0.1591], ["Si", 0.6667, 0.1667, 0.1591], ["Si", 0.8333, 0.5, 0.1591], ["Si", 0.0, 0.8333, 0.1591], ["Si", 0.0, 0.3333, 0.1591], ["C", 1.0, 0.5, 0.1723], ["C", 0.1667, 0.8333, 0.1723], ["C", 0.0, 0.0, 0.1723], ["C", 0.1667, 0.3333, 0.1723], ["C", 0.3333, 0.6667, 0.1723], ["C", 0.3333, 0.1667, 0.1723], ["C", 0.5, 0.5, 0.1723], ["C", 0.6667, 0.8333, 0.1723], ["C", 0.5, 1.0, 0.1723], ["C", 0.6667, 0.3333, 0.1723], ["C", 0.8333, 0.6667, 0.1723], ["C", 0.8333, 0.1667, 0.1723], ["Si", 1.0, 0.5, 0.2121], ["Si", 0.1667, 0.8333, 0.2121], ["Si", 0.0, 0.0, 0.2121], ["Si", 0.1667, 0.3333, 0.2121], ["Si", 0.3333, 0.6667, 0.2121], ["Si", 0.3333, 0.1667, 0.2121], ["Si", 0.5, 0.5, 0.2121], ["Si", 0.6667, 0.8333, 0.2121], ["Si", 0.5, 1.0, 0.2121], ["Si", 0.6667, 0.3333, 0.2121], ["Si", 0.8333, 0.6667, 0.2121], ["Si", 0.8333, 0.1667, 0.2121], ["C", 0.1667, 0.6667, 0.2254], ["C", 0.3333, 0.0, 0.2254], ["C", 0.1667, 0.1667, 0.2254], ["C", 0.3333, 0.5, 0.2254], ["C", 0.5, 0.8333, 0.2254], ["C", 0.5, 0.3333, 0.2254], ["C", 0.6667, 0.6667, 0.2254], ["C", 0.8333, 0.0, 0.2254], ["C", 0.6667, 0.1667, 0.2254], ["C", 0.8333, 0.5, 0.2254], ["C", 0.0, 0.8333, 0.2254], ["C", 0.0, 0.3333, 0.2254], ["H", 0.1667, 0.6667, 0.248], ["H", 0.3333, 0.0, 0.248], ["H", 0.1667, 0.1667, 0.248], ["H", 0.3333, 0.5, 0.248], ["H", 0.5, 0.8333, 0.248], ["H", 0.5, 0.3333, 0.248], ["H", 0.6667, 0.6667, 0.248], ["H", 0.8333, 0.0, 0.248], ["H", 0.6667, 0.1667, 0.248], ["H", 0.8333, 0.5, 0.248], ["H", 0.0, 0.8333, 0.248], ["H", 0.0, 0.3333, 0.248], ["O", 0.1905, 0.4326, 0.7017], ["O", 0.0929, 0.1363, 0.8345], ["O", 0.4294, 0.8676, 0.794], ["B", 0.4574, 0.7601, 0.8523], ["B", 0.3771, 0.2231, 0.6394], ["O", 0.5208, 0.5296, 0.9662], ["O", 0.2504, 0.1729, 0.7703], ["O", 0.1304, 0.3045, 0.7633], ["O", 0.6032, 0.6593, 0.9236], ["O", 0.489, 0.2606, 0.9242], ["Ga", 0.9362, 0.1186, 0.9423], ["B", 0.2345, 0.5033, 0.6257], ["O", 0.8674, 0.6564, 0.6114], ["O", 0.257, 0.5619, 0.7687], ["B", 0.5633, 0.9389, 0.6837], ["B", 0.2423, 0.1688, 0.6849], ["B", 0.1491, 0.2289, 0.8571], ["O", 0.917, 0.6713, 0.7994], ["B", 0.2157, 0.9439, 0.7024], ["O", 0.071, 0.1912, 0.8818], ["O", 0.4442, 0.8432, 0.9244], ["O", 0.0079, 0.4359, 0.7578], ["O", 0.1405, 0.3361, 0.9661], ["O", 0.8941, 0.0549, 0.65], ["B", 0.8293, 0.5766, 0.7796], ["B", 0.3849, 0.3554, 0.875], ["B", 0.5827, 0.3794, 0.7681], ["O", 0.6788, 0.3656, 0.878], ["O", 0.3065, 0.8773, 0.6503], ["O", 0.153, 0.1939, 0.7012], ["B", 0.8683, 0.2744, 0.6843], ["B", 0.9985, 0.5496, 0.747], ["B", 0.3591, 0.1443, 0.7763], ["O", 0.8292, 0.1594, 0.6118], ["B", 0.585, 0.6581, 0.6267], ["B", 0.4665, 0.2026, 0.8981], ["O", 0.4878, 0.9764, 0.7489], ["B", 0.9607, 0.0533, 0.8872], ["O", 0.4915, 0.6785, 0.7889], ["O", 0.7381, 0.6035, 0.8919], ["O", 0.2155, 0.4989, 0.6541], ["B", 0.4124, 0.9471, 0.7741], ["O", 0.9334, 0.9471, 0.8661], ["O", 0.4799, 0.9873, 0.6119], ["B", 0.4943, 0.2499, 0.9524], ["O", 0.3637, 0.1829, 0.9664], ["O", 0.5688, 0.3867, 0.74], ["B", 0.178, 0.805, 0.6357], ["O", 0.9873, 0.5141, 0.6106], ["O", 0.3486, 0.7012, 0.9659], ["O", 0.3176, 0.6497, 0.8476], ["O", 0.2957, 0.0854, 0.6969], ["O", 0.7944, 0.2229, 0.8845], ["O", 0.8392, 0.8011, 0.6925], ["O", 0.9689, 0.8927, 0.8191], ["B", 0.0624, 0.3928, 0.9527], ["O", 0.4806, 0.9653, 0.9666], ["O", 0.9541, 0.2325, 0.698], ["O", 0.3387, 0.1793, 0.6123], ["B", 0.6471, 0.3492, 0.6378], ["B", 0.9392, 0.7508, 0.823], ["O", 0.6473, 0.7937, 0.9658], ["B", 0.4894, 0.7884, 0.8033], ["O", 0.6679, 0.3355, 0.6103], ["B", 0.1319, 0.4337, 0.7628], ["O", 0.6928, 0.4867, 0.6972], ["O", 0.3086, 0.6351, 0.6118], ["O", 0.8845, 0.0129, 0.9108], ["B", 0.2127, 0.7158, 0.7117], ["O", 0.9444, 0.6992, 0.8488], ["B", 0.2543, 0.3022, 0.7702], ["O", 0.9972, 0.0022, 0.9641], ["O", 0.7634, 0.4376, 0.6541], ["O", 0.3783, 0.4298, 0.7772], ["O", 0.024, 0.4834, 0.9652], ["O", 0.5773, 0.6446, 0.6543], ["O", 0.8438, 0.6856, 0.9648], ["O", 0.4989, 0.2479, 0.7812], ["B", 0.9973, 0.9927, 0.8389], ["O", 0.5479, 0.8198, 0.83], ["O", 0.043, 0.861, 0.9113], ["Ga", 0.9353, 0.7659, 0.8828], ["B", 0.8461, 0.1422, 0.6395], ["B", 0.2244, 0.584, 0.87], ["B", 0.9697, 0.8604, 0.6822], ["B", 0.6741, 0.2314, 0.8834], ["O", 0.5539, 0.9457, 0.655], ["O", 0.1748, 0.8465, 0.609], ["O", 0.0768, 0.8517, 0.6982], ["O", 0.0964, 0.4637, 0.8663], ["O", 0.3804, 0.2274, 0.8801], ["O", 0.2667, 0.6739, 0.6907], ["B", 0.6104, 0.4905, 0.7192], ["B", 0.7765, 0.4916, 0.8897], ["O", 0.5651, 0.5866, 0.7179], ["O", 0.5044, 0.8097, 0.879], ["O", 0.0152, 0.3296, 0.9268], ["O", 0.2735, 0.2152, 0.6579], ["O", 0.5331, 0.0328, 0.6997], ["B", 0.7605, 0.4292, 0.6833], ["B", 0.4451, 0.9367, 0.6388], ["O", 0.8155, 0.2219, 0.6581], ["O", 0.834, 0.3699, 0.6966], ["O", 0.0205, 0.9295, 0.6567], ["O", 0.6858, 0.489, 0.7845], ["B", 0.2251, 0.5348, 0.6815], ["B", 0.4206, 0.8347, 0.9524], ["B", 0.9686, 0.9935, 0.6389], ["O", 0.2911, 0.8769, 0.7159], ["O", 0.513, 0.2744, 0.6501], ["B", 0.6, 0.5779, 0.9016], ["O", 0.1011, 0.6412, 0.7282], ["O", 0.9081, 0.5302, 0.8994], ["O", 0.8893, 0.5719, 0.7543], ["B", 0.4043, 0.7649, 0.9005], ["O", 0.6274, 0.312, 0.9655], ["O", 0.6526, 0.7916, 0.6122], ["B", 0.3781, 0.5587, 0.7777], ["B", 0.9587, 0.6135, 0.6236], ["Ga", 0.0068, 0.8327, 0.9479], ["O", 0.48, 0.4856, 0.8873], ["Ga", 0.6457, 0.7192, 0.689], ["B", 0.4504, 0.9702, 0.7221], ["O", 0.1606, 0.8409, 0.966], ["O", 0.5167, 0.5278, 0.6109], ["O", 0.0019, 0.0013, 0.6112], ["O", 0.0529, 0.6891, 0.6459], ["O", 0.3223, 0.0016, 0.7784], ["B", 0.0979, 0.285, 0.6997], ["Ga", 0.9626, 0.389, 0.8937], ["O", 0.8277, 0.1541, 0.9661], ["O", 0.1778, 0.3724, 0.6118], ["B", 0.5941, 0.6611, 0.9524], ["O", 0.2675, 0.6479, 0.8966], ["O", 0.534, 0.1269, 0.8894], ["O", 0.5967, 0.8544, 0.6981], ["O", 0.2832, 0.3492, 0.8566]]}, "definitions": "The barrier for holes is the channel's valence edge less the insulator's, and that for electrons is the insulator's conduction edge less the channel's. By our own rule, the glass's valence edge passes over one filled level for every 20 anions, which in oxides usually puts it 0.2 to 0.7 eV under the highest, and with nitrogen can put it further. Its conduction edge passes over up to as many empty levels that are spread over fewer than ten atoms.", "run_times": ["r²SCAN and HSE06 on the channel's crystal (8 atoms): 8 s on 16 vCPUs (Intel Xeon).", "melt, quench and vibrations of the glass with PET-MAD, 6 runs (130 atoms): 2,469 to 3,295 s each on 4 vCPUs (AMD EPYC).", "r²SCAN relaxation of the glass in the DFT code, 6 runs (130 atoms): 175 to 1,091 s each on 16 vCPUs (AMD EPYC, Intel Xeon).", "levels of the glass in the DFT code, once with HSE06 and twice with dielectric-dependent PBE0, 6 runs (130 atoms): 273 to 951 s each on 16 vCPUs (AMD EPYC, Intel Xeon).", "melt and quench of the insulator on the channel with PET-MAD, 10 runs (305 atoms): 729 to 2,109 s each on 16 vCPUs (AMD EPYC, Intel Xeon).", "r²SCAN relaxation of the stack in the DFT code, 10 runs (401 atoms): 238 to 690 s each on 16 vCPUs (Intel Xeon)."]}